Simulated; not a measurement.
{"formula": "P2O5", "space_group": "Fdd2", "property": "electric field gradients and quadrupole couplings", "method": {"name": "r²SCAN", "program": "dft", "known_error": "In our tests on 74 crystals, 83 quadrupole couplings of various elements lay typically 10% from the measured ones, and within 25% four times in five, though small ones can be far off."}, "notes": ["The gradients are for atoms at rest. Vzz is the tensor's principal value of largest size. A coupling is the size of eQVzz/h, for the isotope's tabulated quadrupole moment Q (Stone, IAEA, INDC(NDS)-0833, 2021). A site's number counts its element's sites in the structure's order.", "The remaining notes are on the crystal's structure and ground state.", "A real form can lie above another if it is made at high pressure or temperature. DFT can also misrank two forms, as r²SCAN puts rutile above anatase, and hcp Co above bcc.", "The gap in r²SCAN is typically 20 to 30% too narrow, by our tests."], "structure": {"cell": {"a": 8.137, "b": 16.367, "c": 5.321}, "sites": [["P", "16b", 0.0802, 0.0753, 0], ["O", "8a", 0, 0, 0.1431], ["O", "16b", 0.071, 0.3637, 0.4746], ["O", "16b", 0.0842, 0.3062, 0.0188]], "relaxed_in": "r²SCAN", "starting_structure": "a calculated one from the Materials Project"}, "values": {"sites": {"P": {"Vzz_1e21_V_per_m2": -6.43, "asymmetry": 0.25}, "O1": {"Vzz_1e21_V_per_m2": 13.4, "asymmetry": 0.57, "Vzz_axis": "at 29° to its shortest bond (to P)", "isotope": "17O", "quadrupole_coupling_size_MHz": 8.3, "highest_NQR_line_MHz": 2.36}, "O2": {"Vzz_1e21_V_per_m2": 14.5, "asymmetry": 0.28, "Vzz_axis": "at 22° to its shortest bond (to P)", "isotope": "17O", "quadrupole_coupling_size_MHz": 8.97, "highest_NQR_line_MHz": 2.65}, "O3": {"Vzz_1e21_V_per_m2": 7.0, "asymmetry": 0.13, "Vzz_axis": "towards a neighbouring P", "isotope": "17O", "quadrupole_coupling_size_MHz": 4.33, "highest_NQR_line_MHz": 1.29}}}, "ground_state": {"method": "r²SCAN", "program": "dft", "energy_above_hull_meV_per_atom": 7, "magnetic_order": "none"}, "notes_on_the_results": {"notes": ["By Löwdin's projections, O1's p orbital along the axis of Vzz holds 1.47 electrons, and the two across it 1.79 each on average; O2's p orbital along the axis of Vzz holds 1.47 electrons, and the two across it 1.80 each on average; O3's p orbital along the axis of Vzz holds 1.58 electrons, and the two across it 1.72 each on average. These counts move charge from anions to cations, so they compare only between sites with like neighbours, and to about 0.03 electron. In our tests such counts followed large changes of a gradient, but not always those of about 10%.", "The remaining notes are on the crystal's structure and ground state.", "The crystal's relaxation began in space group P1 with 14 atoms in the primitive cell, and ended within 0.03 Å of the higher symmetry of space group Fdd2.", "The crystal lies 7 meV per atom above another structure of this formula, a measured one (COD 2003536) in space group Pnma, whose strongest bonds, judged by their lengths, form layers."]}, "run_times": {"this_property": ["r²SCAN single point with electric field gradients (14 atoms, 240 k-points): 8 s on 16 vCPUs (Intel Xeon).", "r²SCAN single point (14 atoms, 240 k-points): 10 s on 16 vCPUs (Intel Xeon).", "Together these used 4.8 vCPU-minutes."]}}